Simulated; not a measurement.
{"formula": "TbPd2Si", "space_group": "Pnma", "property": "Bader charges", "method": {"name": "r²SCAN, with Bader's analysis of the density", "program": "our DFT code", "known_error": "In our tests on ten compounds of lanthanides with 4f in the core, our DFT code's charge on the lanthanide was 0.03 to 0.08 e higher than VASP's, and no other element's differed by more."}, "notes": ["A Bader charge is not an oxidation state: in a salt it's usually smaller, and in an alloy it also counts how the atoms share the space.", "Our own script averages the atoms' charges, and gives any maximum of the density on a bond between two like atoms of a non-metal or metalloid to those atoms.", "Electrons between the atoms, as in an electride, count as an atom's unless the density has a maximum there.", "The remaining notes are on the crystal's structure and ground state.", "Tb is calculated as trivalent, with its 4f electrons held in the core, so their moment and levels are left out. Its PAW file is pslibrary's, regenerated with an added f projector that was set by agreement with VASP."], "values": {"mean_charges_e": {"Tb": 1.65, "Pd": -0.85, "Si": 0.05}, "mean_basin_volumes_Å3": {"Tb": 16.2, "Pd": 19.7, "Si": 14.6}}, "structure": {"cell": {"a": 7.342, "b": 6.915, "c": 5.532}, "sites": [["Tb", "4c", 0.0293, 0.25, 0.1441], ["Pd", "8d", 0.177, 0.0518, 0.593], ["Si", "4c", 0.3771, 0.25, 0.8552]], "relaxed_in": "r²SCAN", "starting_structure": "a calculated one from the Materials Project"}, "ground_state": {"method": "r²SCAN", "program": "our DFT code", "energy_above_hull_meV_per_atom": 0, "magnetic_order_without_4f_moments": "none"}, "run_times": {"this_property": ["Our DFT code, r²SCAN single point with Bader charges (16 atoms, 336 k-points): 25 s on 16 vCPUs (AMD EPYC)."]}}